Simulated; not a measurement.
{"formula": "Sc2Te3", "space_group": "Fddd", "property": "self-trapping of a carrier as a small polaron", "of": {"carrier": "hole"}, "method": {"name": "r²SCAN+rVV10 supercell at one k-point, searched from several distortions in PBEsol, with the carrier's self-interaction avoided by taking its energy from an orbital of the distorted, neutral cell and its forces from a run with a twentieth of it", "program": "VASP 6.6.1, with our DFT code for the permittivities", "known_error": "In 34 cases in oxides and halides, of which only three were free holes, it agreed with measurement on whether a carrier traps itself."}, "notes": ["A starting distortion around a single atom was calculated for Te and Sc.", "The values leave out spin–orbit coupling.", "The remaining notes are on the crystal's structure and ground state.", "With spin–orbit coupling a gap in r²SCAN+rVV10 is usually too narrow, so it needn't be nearer the real one than the gap without."], "caution": "Some of these results are doubtful; see the notes after them.", "structure": {"origin_choice": 2, "cell": {"a": 8.255, "b": 11.661, "c": 24.681}, "sites": [["Sc", "16g", 0.125, 0.125, 0.0428], ["Sc", "16g", 0.125, 0.125, 0.3746], ["Te", "16e", 0.378, 0.125, 0.125], ["Te", "32h", 0.1247, 0.3749, 0.5419]], "relaxed_in": "r²SCAN+rVV10", "starting_structure": "a measured one from the Crystallography Open Database"}, "values": {"trapping_energy_eV": 0.0}, "ground_state": {"method": "r²SCAN+rVV10", "program": "our DFT code", "energy_above_hull_meV_per_atom": 0, "magnetic_order": "none"}, "notes_on_the_results": {"notes": ["The supercell has 60 atoms, and its images lie 11.7 Å apart. In that cell, at one mean-value k-point, away from Γ, VASP relaxed six starting distortions with PBEsol, in which none bound the hole, and then the likeliest of them with r²SCAN+rVV10. In r²SCAN+rVV10, at that k-point, the undistorted cell's highest filled orbital is 83% on Te and 17% on Sc, counting only what lies within spheres about the atoms.", "No self-trapped hole was found. From the likeliest starting structure it spread too far to count as localised in both functionals, even when the forces that it exerts on the atoms were artificially increased. So the trapping energy is given as 0. A large polaron, wider than the cell, isn't ruled out.", "Another form of this crystal is 1 meV per atom lower, so this one may be unstable to a distortion that this supercell can't hold.", "The remaining notes are on the crystal's structure and ground state.", "In r²SCAN+rVV10, a gap as narrow as this crystal's is often half the real one, or less."]}, "run_times": {"this_property": ["Our DFT code, r²SCAN single point (20 atoms, 25 k-points): 12 s on 4 vCPUs (AMD EPYC).", "Our DFT code, r²SCAN single point (20 atoms, 96 k-points): 12 s on 16 vCPUs (AMD EPYC).", "Our DFT code, r²SCAN single point with band energies, 2 runs (20 atoms, 48 k-points): 14 s (bands at 18 k-points) and 26 s (bands at 63 k-points) on 16 vCPUs (AMD EPYC).", "Our DFT code, r²SCAN DFPT permittivity and Born charges with their ground state (20 atoms, 15 k-points): 76 s on one H100 GPU.", "Our DFT code, r²SCAN DFPT Γ-point phonons with their ground state (20 atoms, 15 k-points): 39 min on 16 vCPUs (AMD EPYC)."]}}